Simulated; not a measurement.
{"formula": "BaSi4O9", "space_group": "P321", "property": "surface energy and band edges", "of": {"face": "(2 0 -2 1)", "terminations": ["O, with Si at 0.35 Å, 3 O (out of SiO3) at 0.53 Å, BaSi at 0.80 Å, O at 0.92 Å, SiO2 (out of SiO3) at 1.08 Å and Si at 1.26 Å beneath it as cut", "O (out of SiO3), with O at 0.36 Å, Si (out of SiO3) at 0.51 Å, 2 O at 0.88 Å and Si at 1.21 Å beneath it as cut"]}, "method": {"name": "r²SCAN on a slab", "program": "dft"}, "notes": ["The cut isn't flat, but goes round some atoms.", "The cut breaks 7.4 Si–O (1.61 to 1.80 Å) and 6.7 Ba–O (2.74 to 3.14 Å) bonds per nm², for the two new faces together.", "The slab's two sides differ, so its energy and stress are their means, and any pair of numbers is in the order of the terminations.", "The slab is bare and stoichiometric. A learned potential (PET-OMat) chose its cut.", "The remaining notes are on the crystal's structure and ground state.", "The measured crystal that matches it was made under high pressure, and may be only metastable at normal pressure.", "A real form can lie above another if it is made at high pressure or temperature. DFT can also misrank two forms, as r²SCAN puts rutile above anatase, and hcp Co above bcc.", "The gap in r²SCAN is typically 20 to 30% too narrow, by our tests."], "caution": "Some of these results are doubtful; see the notes after them.", "structure": {"cell": {"a": 11.266, "c": 4.487}, "sites": [["Ba", "3e", 0.3343, 0, 0], ["Si", "1a", 0, 0, 0], ["Si", "2d", "1/3", "2/3", 0.9032], ["Si", "3f", 0.8188, 0, 0.5], ["Si", "6g", 0.1477, 0.6649, 0.4125], ["O", "3f", 0.5289, 0, 0.5], ["O", "6g", 0.0713, 0.1491, 0.7657], ["O", "6g", 0.1114, 0.7863, 0.33], ["O", "6g", 0.186, 0.6018, 0.1308], ["O", "6g", 0.2586, 0.7406, 0.6759]], "relaxed_in": "r²SCAN", "starting_structure": "a measured one from the Crystallography Open Database", "slab": {"atoms": 252, "thickness_A": 19.8, "surface_cell": {"a": 11.27, "b": 14.4, "gamma": 67.0}}}, "values": {"mean_surface_energy_J_per_m2": null, "ionisation_energy_eV": null, "electron_affinity_eV": null}, "ground_state": {"method": "r²SCAN", "program": "dft", "energy_above_hull_meV_per_atom": 30, "magnetic_order": "none"}, "notes_on_the_results": {"notes": ["As cut, the slab has an electric field inside, from a polar cut or from charge that passes between its sides, and it wasn't relaxed. Another termination of this face needn't have one. Such a field tilts a slab's levels, and makes its energy depend on its thickness. So its figures are unreliable, and none is given as a value.", "The remaining notes are on the crystal's structure and ground state.", "The crystal's relaxation began in space group P3 with 42 atoms in the primitive cell, and ended within 0.03 Å of the higher symmetry of space group P321.", "Another structure of this formula, one from the Materials Project in space group P-6c2, lies 21 meV per atom below the crystal."], "on_the_method": {"known_error": "None applies, since it gives no value."}}, "run_times": {"this_property": ["The learned potential PET-OMat, first guess at the structure, which DFT may not use (42 atoms): 13 s on 4 vCPUs (Intel Xeon).", "The learned potential PET-OMat, screening and relaxations of candidate slabs, 7 runs: from 9 s (at most 128 atoms) to 9.7 min (at most 200 atoms, 5 faces) on 16 vCPUs, summing to 37 min.", "r²SCAN single point, 24 runs: from 23 s (84 atoms, 6 k-points, cell with vacuum) to 19 min (252 atoms, 20 k-points, cell with vacuum) on 16 vCPUs (AMD EPYC), summing to 2.1 h.", "r²SCAN single point, 5 runs (42 atoms): from 30 s (24 k-points) to 52 s (50 k-points) on 4 vCPUs (AMD EPYC), summing to 3.1 min.", "r²SCAN relaxation in a fixed cell, 5 runs (cell with vacuum): from 46 s (84 atoms, 8 k-points, 7 steps) to 14 min (210 atoms, 12 k-points, 11 steps) on 16 vCPUs (AMD EPYC), summing to 24 min.", "r²SCAN single point with band energies, 2 runs (cell with vacuum): 3.4 min (126 atoms, 10 k-points, bands at 26 k-points) and 17 min (210 atoms, 25 k-points, bands at 14 k-points) on 16 vCPUs (AMD EPYC).", "r²SCAN single point with band energies (42 atoms, 20 k-points, bands at 1 k-point): 20 s on 4 vCPUs (AMD EPYC).", "HSE06 single point with band energies (42 atoms, 20 k-points, bands at 1 k-point): 47 s on 16 vCPUs (AMD EPYC).", "HSE06 single point (84 atoms, 6 k-points, cell with vacuum): 22 min on 16 vCPUs (AMD EPYC).", "HSE06 single point (126 atoms, 4 k-points, cell with vacuum): 97 min on 32 vCPUs (AMD EPYC).", "Together these used 113 vCPU-hours.", "These runs were for 8 cuts of its faces together."]}}